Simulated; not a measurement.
{"formula": "CsCdIBr2", "space_group": "P2_1/m", "property": "spin–orbit splittings at the band edges", "method": {"name": "r²SCAN with spin–orbit coupling", "program": "dft", "known_error": "In our tests on 11 semiconductors with no atom heavier than tellurium, r²SCAN's split-off energies were typically 5% under the measured ones (in Carrier and Wei, arXiv:cond-mat/0403409), while its gaps are usually too narrow, and its spin splittings have had only one test against measurement (Sakano et al., arXiv:1205.3005)."}, "notes": ["The bands, and so the gap, were made self-consistent with spin–orbit coupling, with no atom moved.", "The crystal has an inversion, which with time reversal keeps every level twofold, so no band's spins are split.", "The remaining notes are on the crystal's structure and ground state.", "The gap of a halide in r²SCAN+rVV10 is typically 25 to 35% too narrow, by our tests.", "With spin–orbit coupling a gap in r²SCAN+rVV10 is usually too narrow, so it needn't be nearer the real one than the gap without."], "caution": "The crystal's structure or ground state is in some doubt; see the notes after the results.", "values": {"r²SCAN_gap_without_the_coupling_eV": 3.43, "r²SCAN_gap_with_the_coupling_eV": 3.17, "valence_top_at": "Γ", "conduction_bottom_at": "Γ", "valence_spin_splitting_meV": 0, "valence_spin_splitting_coefficient_α_eV_Å": 0, "conduction_spin_splitting_meV": 0, "conduction_spin_splitting_coefficient_α_eV_Å": 0}, "structure": {"cell": {"a": 8.057, "b": 6.109, "c": 7.911, "beta": 82.5}, "sites": [["Cs", "2e", 0.1221, 0.25, 0.3078], ["Cd", "2e", 0.4536, 0.25, 0.8201], ["I", "2e", 0.1155, 0.25, 0.8112], ["Br", "2e", 0.5566, 0.25, 0.1227], ["Br", "2e", 0.6844, 0.25, 0.5652]], "relaxed_in": "r²SCAN+rVV10", "starting_structure": "a calculated one from the Alexandria database"}, "ground_state": {"method": "r²SCAN+rVV10", "program": "dft", "energy_above_hull_meV_per_atom": 53, "magnetic_order": "none"}, "notes_on_the_results": {"notes": ["Without the coupling, neither edge is a threefold level that lies clear of the other bands, so no split-off energy is given.", "The remaining notes are on the crystal's structure and ground state.", "The crystal's relaxation moved far from the starting structure."]}, "run_times": {"this_property": ["r²SCAN single point, 2 runs (10 atoms): 9 s (24 k-points) and 22 s (90 k-points) on 4 vCPUs (Intel Xeon).", "r²SCAN single point with band energies (10 atoms, 24 k-points, bands at 70 k-points): 14 s on 16 vCPUs (Intel Xeon).", "r²SCAN single point with band energies (10 atoms, 24 k-points, bands at 5 k-points): 52 s on 4 vCPUs (Intel Xeon).", "r²SCAN+SOC single point with band energies (10 atoms, 24 k-points, with a search for the band edges over many further k-points): 16 s on 16 vCPUs (Intel Xeon).", "Together these used 14 vCPU-minutes."]}}